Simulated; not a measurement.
{"material": "amorphous SiO₂/largely crystalline HfO₂ with an oxide layer of 50% Ge and 50% Y", "family": "dipole layers between amorphous silica and largely crystalline hafnia", "design": {"dopant": "Y", "codopant": "Ge", "share": 50}, "added_cations_1e14_per_cm2": {"Ge": 3.63, "Y": 3.63}, "method": "Learned potentials made this structure. NEP89 quenched the two films, and PET-MAD relaxed them, and then, with every mass set to 25 u, melted the middle of the stack at 5000 K, held it at 3200 K for 4.5 ps, cooled it to 1400 K in 9 ps and then to 100 K, and relaxed it. r²SCAN at 500 eV (PAW, Γ point, dipole correction) then relaxed it for up to 12 steps, towards 0.12 eV/Å. Atoms tagged 0 stayed where the potentials put them, and those tagged 2 moved as one body. The undoped stacks' and crystalline oxides' values were calculated beforehand in the DFT code, with the same PAW files. A threshold shift is the vacuum step of a blank, which is the same stack with a layer of HfO₂, less this stack's.", "check_against_measurements": "This method missed its check: for six elements, differences between mean shifts were 0.32 V off, where 0.25 was allowed and predicting no change gives 0.44. That supports a large change's direction, and not its size. The other quantities are unchecked. No measured shift was compared for Ge. Measured with Y alone, in other stacks: −0.14 V for 0.1 nm of its oxide, and −0.22 V for 0.7 nm (Zheng et al., IEEE Transactions on Electron Devices, 2022).", "limits": "There is no silicon channel, gate metal or fixed charge, and the layer was put at the interface by hand. The potentials have no explicit long-range electrostatics. PET-MAD's energies favour large dipoles more than r²SCAN's do, so it probably exaggerates differences between layers. The slab's free faces can set its gap. The melt's height is fixed by an assumed volume for each oxide, which the added thickness mostly repeats.", "note": "This is one small glass. Its step scatters from glass to glass by 0.6 to 1.2 V, depending on the layer, so only the mean of many is a prediction. A state's shares are as the DFT code divides it among the atoms, and another division would give other shares.", "zero_of_the_shifts": "The blank only adds HfO₂ to HfO₂, which should shift nothing, yet its vacuum step lies 0.26 ± 0.05 V from that of the stack with no layer, for an unknown cause. So the zero of these shifts is unsure by about that much, and those from the blank were mostly more negative than the measured ones. This layer's mean shift is negative from the blank and positive from the stack with no layer, so the calculation doesn't show which way it moves a threshold.", "threshold_shift_of_all_cells_V": {"mean": -0.162, "standard_error": 0.073, "cells": 127, "mean_from_the_stack_with_no_layer": 0.098}, "r2SCAN": {"vacuum_step_hafnia_less_silica_eV": -2.609, "slab_gap_eV": 2.254, "highest_filled_state_shares": {"Si": 0.07, "O": 0.93, "Hf": 0.0, "Y": 0.0, "Ge": 0.0}, "lowest_empty_state_shares": {"Si": 0.02, "O": 0.44, "Hf": 0.46, "Y": 0.01, "Ge": 0.07}, "threshold_shift_V": 0.587, "largest_force_left_eV_per_angstrom": 0.051, "dopants": {"Ge": {"effective_coordination_number": 4.28, "oxygen_bond_angstrom": 1.788, "share_of_its_oxygens_on_Si": 0.28, "share_of_its_oxygens_on_Hf": 0.61}, "Y": {"effective_coordination_number": 5.16, "oxygen_bond_angstrom": 2.24, "share_of_its_oxygens_on_Si": 0.35, "share_of_its_oxygens_on_Hf": 0.65}}, "Si_O_Si_bridges": 42, "oxygens_on_one_Si": 12, "O_O_bonds": 0}, "structure_from_the_learned_potentials": {"cell_angstrom": [10.5, 10.5, 29.0], "elements": "Si O Si O Si O Si Si O O O Si O Si O O O Si O O O O Si O Si O O O O Si O O O O O O Si Si Si Si Si O O O O O Si O O O O O O O O O Si O O O Si Si O O O Si O Si O O Si Si O O Hf Hf O O Hf O Hf O O O O Hf Hf O Hf O Hf O O Hf O O O O O Hf O Hf O O O O Hf O O O O Hf O O Hf O O Hf Hf O O Hf O Hf Hf O Hf O O O Hf O O O Hf O O O O O O Hf Hf O Y O O O O O Ge Ge Y Y O O Y Ge O O O O O O Ge O", "tags": "0101000011111101111111011001100100101110100001111000001000010100110100101212211221211221122211122111212111112212111122111222121212212212221212221111111111111111111111", "positions_angstrom": [[3.743, 9.258, 7.184], [4.993, 3.843, 10.914], [0.996, 9.025, 6.343], [3.573, 1.652, 10.799], [5.669, 6.847, 7.351], [3.729, 0.395, 7.398], [1.188, 6.043, 6.024], [9.689, 3.949, 5.792], [7.789, 1.242, 15.469], [3.246, 9.796, 14.841], [5.736, 6.401, 11.363], [8.692, 1.234, 9.279], [1.728, 10.476, 12.106], [1.29, 3.762, 10.604], [6.398, 7.084, 8.776], [1.388, 8.336, 10.545], [4.424, 9.012, 12.286], [8.626, 9.333, 11.195], [0.117, 4.472, 9.799], [9.134, 10.46, 10.15], [5.925, 10.305, 14.481], [9.909, 9.049, 12.154], [3.985, 4.706, 6.145], [7.03, 1.855, 12.98], [2.079, 0.982, 10.867], [5.349, 4.508, 5.219], [6.988, 3.467, 7.053], [8.307, 2.34, 10.508], [4.724, 10.034, 18.125], [10.188, 5.199, 8.458], [9.614, 4.097, 7.42], [1.545, 8.032, 13.232], [8.946, 6.193, 8.742], [3.477, 3.138, 6.383], [1.182, 4.44, 12.077], [4.702, 2.614, 8.465], [5.668, 4.94, 11.924], [1.033, 8.946, 12.035], [4.051, 2.985, 9.942], [4.295, 1.884, 7.081], [7.918, 2.864, 12.009], [2.595, 9.152, 6.035], [4.532, 5.652, 7.395], [8.241, 4.316, 5.087], [0.747, 9.041, 7.954], [2.681, 3.883, 9.786], [0.106, 3.971, 13.212], [8.289, 8.662, 7.637], [10.442, 5.298, 14.17], [8.18, 1.117, 6.049], [0.695, 7.567, 5.676], [9.844, 1.242, 8.058], [0.072, 10.287, 5.855], [0.232, 5.026, 5.206], [1.904, 0.17, 9.509], [2.716, 5.594, 5.62], [6.854, 4.629, 5.901], [5.634, 1.477, 6.268], [7.288, 1.22, 8.459], [9.335, 3.156, 12.748], [9.772, 1.103, 6.407], [6.528, 1.319, 14.427], [5.046, 8.304, 6.848], [3.22, 8.6, 8.578], [8.169, 8.028, 10.294], [8.088, 7.561, 8.695], [6.85, 6.189, 6.411], [1.768, 9.105, 9.176], [0.929, 5.877, 7.635], [10.278, 2.436, 5.608], [4.54, 6.036, 14.689], [7.044, 1.832, 6.963], [4.839, 6.948, 17.818], [3.151, 3.079, 21.9], [5.87, 1.18, 18.572], [1.902, 6.57, 23.487], [6.006, 4.825, 23.911], [2.221, 8.229, 17.097], [0.553, 1.579, 18.461], [0.756, 4.821, 23.913], [1.903, 3.073, 23.487], [4.522, 1.362, 20.158], [8.401, 3.072, 21.901], [7.313, 10.166, 18.084], [5.406, 2.276, 15.169], [9.814, 8.321, 22.383], [7.153, 3.073, 23.487], [4.227, 4.734, 20.199], [3.224, 2.985, 19.751], [0.758, 8.321, 23.907], [4.565, 8.325, 22.382], [5.68, 10.074, 22.097], [7.592, 8.033, 16.297], [5.06, 6.511, 19.658], [6.805, 7.709, 19.252], [0.758, 1.323, 23.91], [8.4, 6.576, 21.9], [7.157, 1.358, 20.077], [1.993, 1.002, 17.291], [3.215, 9.997, 19.72], [3.199, 4.826, 23.859], [8.347, 6.535, 19.829], [0.428, 6.569, 22.097], [2.913, 6.197, 14.936], [4.382, 8.3, 20.294], [10.028, 10.001, 18.241], [8.588, 10.196, 19.73], [1.227, 6.214, 19.113], [0.431, 3.073, 22.096], [3.149, 10.072, 21.899], [10.35, 7.888, 16.144], [9.815, 4.821, 22.384], [2.052, 1.249, 19.886], [7.26, 2.56, 17.848], [6.073, 8.471, 17.476], [9.327, 6.289, 18.133], [8.45, 1.326, 23.858], [1.902, 10.071, 23.484], [0.723, 7.959, 18.297], [9.679, 1.368, 20.15], [1.487, 3.51, 18.873], [9.816, 1.324, 22.383], [6.007, 1.323, 23.912], [7.151, 6.574, 23.486], [8.102, 3.236, 19.773], [3.2, 8.323, 23.857], [1.628, 4.718, 15.306], [3.199, 1.325, 23.852], [9.368, 8.324, 20.208], [8.447, 4.824, 23.855], [4.565, 4.824, 22.384], [6.968, 4.984, 19.751], [8.45, 8.324, 23.859], [8.399, 10.075, 21.901], [1.62, 8.46, 15.2], [5.679, 3.074, 22.098], [3.15, 6.574, 21.9], [6.008, 8.326, 23.91], [4.589, 2.822, 17.946], [0.426, 10.072, 22.097], [0.54, 10.12, 15.039], [4.567, 1.323, 22.381], [7.153, 10.074, 23.488], [5.679, 6.575, 22.096], [9.146, 9.893, 16.184], [8.266, 4.124, 15.752], [0.997, 2.189, 10.87], [1.633, 8.972, 19.687], [0.997, 3.038, 14.241], [9.556, 3.397, 18.307], [4.668, 3.434, 16.263], [8.509, 2.641, 16.543], [1.982, 1.2, 15.224], [5.854, 8.356, 10.813], [5.15, 5.083, 15.92], [5.102, 7.59, 14.758], [8.993, 6.15, 15.93], [0.225, 4.861, 18.623], [9.6, 4.806, 20.268], [0.494, 5.019, 16.799], [7.252, 9.606, 11.942], [7.149, 4.286, 12.126], [2.987, 3.31, 15.806], [4.852, 5.123, 13.371], [4.652, 9.186, 13.948], [9.941, 1.612, 16.625]]}, "structure_after_r2SCAN": {"cell_angstrom": [10.5, 10.5, 29.0], "elements": "Si O Si O Si O Si Si O O O Si O Si O O O Si O O O O Si O Si O O O O Si O O O O O O Si Si Si Si Si O O O O O Si O O O O O O O O O Si O O O Si Si O O O Si O Si O O Si Si O O Hf Hf O O Hf O Hf O O O O Hf Hf O Hf O Hf O O Hf O O O O O Hf O Hf O O O O Hf O O O O Hf O O Hf O O Hf Hf O O Hf O Hf Hf O Hf O O O Hf O O O Hf O O O O O O Hf Hf O Y O O O O O Ge Ge Y Y O O Y Ge O O O O O O Ge O", "tags": "0101000011111101111111011001100100101110100001111000001000010100110100101212211221211221122211122111212111112212111122111222121212212212221212221111111111111111111111", "positions_angstrom": [[3.743, 9.258, 7.184], [5.079, 3.813, 10.885], [0.996, 9.025, 6.343], [3.613, 1.664, 10.815], [5.669, 6.847, 7.351], [3.729, 0.395, 7.398], [1.188, 6.043, 6.024], [9.689, 3.949, 5.792], [8.331, 1.142, 15.377], [3.713, 9.714, 14.762], [5.917, 6.342, 11.373], [8.716, 1.198, 9.256], [1.811, 10.47, 12.098], [1.37, 3.77, 10.528], [6.398, 7.084, 8.776], [1.415, 8.34, 10.525], [4.634, 8.972, 12.3], [8.702, 9.284, 11.206], [0.155, 4.482, 9.795], [9.135, 10.434, 10.158], [6.414, 10.19, 14.509], [9.999, 9.031, 12.168], [3.985, 4.706, 6.145], [7.441, 1.728, 12.919], [2.122, 0.987, 10.854], [5.349, 4.508, 5.219], [6.988, 3.467, 7.053], [8.5, 2.353, 10.443], [5.421, 9.929, 18.041], [10.188, 5.199, 8.458], [9.614, 4.097, 7.42], [1.726, 7.968, 13.149], [8.946, 6.193, 8.742], [3.477, 3.138, 6.383], [1.415, 4.472, 11.986], [4.702, 2.614, 8.465], [5.847, 4.859, 11.866], [1.126, 8.925, 12.031], [4.098, 2.982, 9.933], [4.295, 1.884, 7.081], [8.184, 2.839, 11.956], [2.595, 9.152, 6.035], [4.532, 5.652, 7.395], [8.241, 4.316, 5.087], [0.747, 9.041, 7.954], [2.748, 3.877, 9.706], [0.409, 3.955, 13.155], [8.275, 8.689, 7.645], [10.868, 5.265, 14.145], [8.18, 1.117, 6.049], [0.695, 7.567, 5.676], [9.844, 1.242, 8.058], [0.072, 10.287, 5.855], [0.232, 5.026, 5.206], [1.929, 0.178, 9.5], [2.716, 5.594, 5.62], [6.854, 4.629, 5.901], [5.634, 1.477, 6.268], [7.288, 1.22, 8.459], [9.578, 3.24, 12.694], [9.772, 1.103, 6.407], [7.026, 1.198, 14.388], [5.046, 8.304, 6.848], [3.22, 8.6, 8.578], [8.244, 8.001, 10.283], [8.107, 7.568, 8.674], [6.85, 6.189, 6.411], [1.778, 9.113, 9.163], [0.929, 5.877, 7.635], [10.278, 2.436, 5.608], [4.954, 5.972, 14.629], [7.044, 1.832, 6.963], [5.524, 6.821, 17.76], [3.952, 2.936, 21.805], [6.588, 1.064, 18.486], [2.704, 6.428, 23.392], [6.807, 4.683, 23.815], [2.861, 8.123, 16.968], [1.256, 1.466, 18.297], [1.557, 4.679, 23.818], [2.704, 2.931, 23.391], [5.284, 1.244, 20.079], [9.202, 2.93, 21.806], [8.018, 10.031, 18.022], [5.96, 2.193, 15.121], [10.616, 8.179, 22.287], [7.954, 2.931, 23.392], [5.001, 4.572, 20.112], [3.955, 2.852, 19.643], [1.559, 8.179, 23.812], [5.366, 8.183, 22.287], [6.481, 9.932, 22.002], [8.183, 7.934, 16.191], [5.803, 6.355, 19.577], [7.538, 7.543, 19.157], [1.559, 1.181, 23.814], [9.201, 6.434, 21.805], [7.904, 1.216, 19.992], [2.595, 0.984, 17.023], [3.958, 9.839, 19.646], [4.0, 4.684, 23.764], [9.089, 6.401, 19.745], [1.23, 6.427, 22.002], [3.33, 6.219, 14.841], [5.168, 8.169, 20.209], [10.742, 9.91, 18.148], [9.342, 10.079, 19.641], [1.933, 6.098, 19.0], [1.232, 2.931, 22.001], [3.95, 9.93, 21.804], [10.945, 7.789, 16.136], [10.616, 4.679, 22.288], [2.823, 1.088, 19.665], [7.945, 2.451, 17.792], [6.733, 8.36, 17.439], [10.024, 6.155, 18.045], [9.251, 1.184, 23.763], [2.703, 9.929, 23.389], [1.408, 7.84, 18.192], [10.439, 1.241, 20.074], [2.221, 3.393, 18.804], [10.617, 1.182, 22.288], [6.808, 1.181, 23.817], [7.952, 6.432, 23.39], [8.864, 3.09, 19.692], [4.001, 8.181, 23.762], [2.133, 4.627, 15.116], [4.0, 1.183, 23.757], [10.124, 8.189, 20.104], [9.248, 4.682, 23.76], [5.366, 4.682, 22.288], [7.734, 4.834, 19.698], [9.252, 8.182, 23.764], [9.2, 9.933, 21.806], [2.16, 8.339, 15.09], [6.48, 2.932, 22.003], [3.951, 6.432, 21.805], [6.809, 8.184, 23.814], [5.19, 2.693, 17.819], [1.228, 9.93, 22.002], [1.032, 9.988, 14.944], [5.368, 1.181, 22.286], [7.954, 9.931, 23.393], [6.48, 6.433, 22.0], [9.721, 9.779, 16.116], [8.862, 4.04, 15.706], [1.056, 2.205, 10.845], [2.376, 8.836, 19.578], [1.354, 2.97, 14.078], [10.289, 3.257, 18.224], [5.134, 3.328, 16.144], [9.102, 2.522, 16.416], [2.403, 1.108, 14.963], [5.95, 8.288, 10.772], [5.561, 5.009, 15.849], [5.596, 7.485, 14.642], [9.546, 6.085, 15.875], [0.956, 4.721, 18.532], [10.372, 4.672, 20.18], [1.184, 4.866, 16.712], [7.334, 9.505, 11.979], [7.312, 4.187, 12.043], [3.492, 3.209, 15.558], [5.108, 4.982, 13.346], [5.142, 9.111, 13.905], [10.514, 1.485, 16.51]]}, "run_times": ["melt and quench of 2 cells with the learned potential PET-MAD, 64 runs (166 atoms): 2,985 to 5,822 s each on 4 vCPUs (AMD EPYC, Intel Xeon).", "r²SCAN relaxation, 128 runs (166 atoms): 103 to 894 s each on 16 vCPUs (AMD EPYC, Intel Xeon).", "HSE06 single point, 4 runs (166 atoms): 470 to 863 s each on 16 vCPUs (AMD EPYC, Intel Xeon)."]}